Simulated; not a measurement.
{"series": "A molecule breaks one of a surface atom's bonds (the proton's relay: none; the surface: Si(110), with one H on each top Si atom; the site: 1; the bond: to *Si (a back bond); the atom's end groups: (OH)₃; the atom's bonds to the solid: 1; the earlier steps: 2 × H₂O)", "what_changes": "the etchant", "about": "These values are gathered from the members' own records, and the series may have further members that aren't given here. A pair of members is compared in the methods that have both. The methods disagree on it if two put it in opposite orders, each by more than any stated margin, and it's otherwise too close to tell if one is within that margin. Signs are counted likewise. A percentage is null where the mean size is within the margin. Agreement between methods doesn't show that they're right.", "quantities": [{"quantity": "the barrier from the lowest earlier minimum on the surface to the saddle, in eV"}, {"quantity": "the largest rise on the whole way from the reactants to the products, any desorption included, in eV"}, {"quantity": "the saddle's energy from the gas, in eV"}, {"quantity": "the adsorption energy, in eV", "methods_and_checks": ["Plane-wave PAW DFT on slabs in VASP 6.6.1, with no zero-point terms. A learned potential proposed the structures, r²SCAN+rVV10 converged them, and any other method is a single point on those. Where 17 saddles from the same search were set against experiments, mostly for small molecules on silicon and metals, r²SCAN+rVV10's energy from the gas was off by 0.38 eV on average (70% of their mean size), and too low in 16. Against seven measured activation energies of eliminations from silanes, halodisilanes and germanes in the gas, r²SCAN+rVV10 with zero-point terms was off by 0.18 eV on average (8%), and missed our mark on the changes between like reactions (0.28 eV off, or about 100% of their mean size). On those molecules ωB97M-V (7%) and CCSD(T) (5%) met our marks. The highest step of one atom's removal didn't predict the measured activation energies of eight whole etches of Si and SiO₂, and missed our mark. Three of those, all by halogens or their atoms, had a stage for which no path to a stable product was found, and the other five were off by 0.8 eV on average (about 80%). These checks, and any counts of repeated searches, are from calculations in our DFT code, another code. The quickest 26 of 28 steps that were searched afresh in both codes had the same sort of outcome, though in one a search found only a part of the path. Their r²SCAN+rVV10 barriers and other energies differed by a mean 0.018 eV (under 2%), and by at most 0.05 eV but for two reaction energies (0.13 and 0.28 eV), whose searches probably found different products. The other 2 weren't compared. RPBE has no dispersion term, so can put a state that dispersion binds, as it does a large adsorbed molecule, far too high. The methods' agreement is therefore also counted without it. A value “on a cluster” is a hybrid's on the slab, corrected to the named method on a cluster that is cut from it, and so isn't independent of that hybrid's."], "agreement": {"margin": 0.03, "all methods but CCSD(T) on a cluster and RPBE and ωB97M-V on a cluster": {"on_each_pair's_order": {"agree": 2, "disagree": 0, "too_close_to_tell": 1}}, "all methods": {"on_each_pair's_order": {"agree": 0, "disagree": 1, "too_close_to_tell": 2}}, "HSE06-D3(BJ) against r²SCAN+rVV10": {"on_each_pair's_order": {"agree": 2, "disagree": 0, "too_close_to_tell": 1}, "mean_difference": 0.0467, "mean_absolute_difference_as_percent_of_the_mean_size": 8.8}, "rev-vdW-DF2 against r²SCAN+rVV10": {"on_each_pair's_order": {"agree": 2, "disagree": 0, "too_close_to_tell": 1}, "mean_difference": 0.04, "mean_absolute_difference_as_percent_of_the_mean_size": 7.5}, "CCSD(T) on a cluster against r²SCAN+rVV10": {"on_each_pair's_order": {"agree": 2, "disagree": 0, "too_close_to_tell": 1}, "mean_difference": 0.08, "mean_absolute_difference_as_percent_of_the_mean_size": 15.1}, "RPBE against r²SCAN+rVV10": {"on_each_pair's_order": {"agree": 0, "disagree": 1, "too_close_to_tell": 2}, "mean_difference": 0.343, "mean_absolute_difference_as_percent_of_the_mean_size": 64.8}, "ωB97M-V on a cluster against r²SCAN+rVV10": {"on_each_pair's_order": {"agree": 2, "disagree": 0, "too_close_to_tell": 1}, "mean_difference": 0.0567, "mean_absolute_difference_as_percent_of_the_mean_size": 10.7}}}, {"quantity": "the reaction energy, in eV", "methods_and_checks": ["Plane-wave PAW DFT on slabs in VASP 6.6.1, with no zero-point terms. A learned potential proposed the structures, r²SCAN+rVV10 converged them, and any other method is a single point on those. Where 17 saddles from the same search were set against experiments, mostly for small molecules on silicon and metals, r²SCAN+rVV10's energy from the gas was off by 0.38 eV on average (70% of their mean size), and too low in 16. Against seven measured activation energies of eliminations from silanes, halodisilanes and germanes in the gas, r²SCAN+rVV10 with zero-point terms was off by 0.18 eV on average (8%), and missed our mark on the changes between like reactions (0.28 eV off, or about 100% of their mean size). On those molecules ωB97M-V (7%) and CCSD(T) (5%) met our marks. The highest step of one atom's removal didn't predict the measured activation energies of eight whole etches of Si and SiO₂, and missed our mark. Three of those, all by halogens or their atoms, had a stage for which no path to a stable product was found, and the other five were off by 0.8 eV on average (about 80%). These checks, and any counts of repeated searches, are from calculations in our DFT code, another code. The quickest 26 of 28 steps that were searched afresh in both codes had the same sort of outcome, though in one a search found only a part of the path. Their r²SCAN+rVV10 barriers and other energies differed by a mean 0.018 eV (under 2%), and by at most 0.05 eV but for two reaction energies (0.13 and 0.28 eV), whose searches probably found different products. The other 2 weren't compared. RPBE has no dispersion term, so can put a state that dispersion binds, as it does a large adsorbed molecule, far too high. The methods' agreement is therefore also counted without it. A value “on a cluster” is a hybrid's on the slab, corrected to the named method on a cluster that is cut from it, and so isn't independent of that hybrid's."], "agreement": {"margin": 0.03, "all methods but CCSD(T) on a cluster and RPBE and ωB97M-V on a cluster": {"on_each_pair's_order": {"agree": 3, "disagree": 0}}, "all methods": {"on_each_pair's_order": {"agree": 3, "disagree": 0}}, "HSE06-D3(BJ) against r²SCAN+rVV10": {"on_each_pair's_order": {"agree": 3, "disagree": 0}, "mean_difference": 0.29, "mean_absolute_difference_as_percent_of_the_mean_size": 7.2}, "rev-vdW-DF2 against r²SCAN+rVV10": {"on_each_pair's_order": {"agree": 3, "disagree": 0}, "mean_difference": 0.257, "mean_absolute_difference_as_percent_of_the_mean_size": 6.4}, "CCSD(T) on a cluster against r²SCAN+rVV10": {"on_each_pair's_order": {"agree": 3, "disagree": 0}, "mean_difference": 0.0267, "mean_absolute_difference_as_percent_of_the_mean_size": 0.7}, "RPBE against r²SCAN+rVV10": {"on_each_pair's_order": {"agree": 3, "disagree": 0}, "mean_difference": -0.71, "mean_absolute_difference_as_percent_of_the_mean_size": 17.7}, "ωB97M-V on a cluster against r²SCAN+rVV10": {"on_each_pair's_order": {"agree": 3, "disagree": 0}, "mean_difference": 0.0233, "mean_absolute_difference_as_percent_of_the_mean_size": 0.6}}}]}